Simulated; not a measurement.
{"formula": "Cu2HgSnTe4", "space_group": "I-42m", "property": "barrier to an atom's migration", "of": {"atom": "Cu", "mechanism": "interstitial", "path": "the easiest"}, "method": {"name": "r²SCAN+rVV10 in a supercell, on paths from nudged elastic bands in the learned potential PET-MAD", "program": "The DFT code, with UPET 0.3.1 and ASE 3.30 for the paths"}, "notes": ["The barrier is the least energy, above the lowest form of one isolated interstitial, at which the hops that were found join into an endless path. The energy to make the interstitial, its binding to other defects, and zero-point motion are left out.", "The search follows a limited number of forms and hops, and can miss a lower path.", "Fixed settings of the search for hops, unless a run says otherwise: BFGS relaxes the defect's forms to 0.015 eV/Å or for 150 steps, whichever comes first. Each hop is first relaxed halfway along, in up to 5 of the roomiest ways past the atoms in between. Only hops that may bear on a barrier, and a few more, get a band, by one of those ways. Another way gets one only if its middle lies below that band's top, so a lower way can be missed. A band starts with 5 to 9 images between its ends, and has springs of 1 eV/Å² and the improved tangent. FIRE moves it to 0.3 eV/Å or for 25 steps, and then, with its top image climbing and looser limits for the others, to 0.04 eV/Å or for 80 steps. A band that passes a resting place is split there. A top image that hasn't settled is then moved on its own, by BFGS. A hop is given up if its ends relax to other places, if over 0.12 eV/Å is left on its top image, or if an atom jumps over 2.2 Å between images. In a larger cell BFGS relaxes each form and saddle to 0.01 eV/Å or for 110 steps, with a saddle kept from moving along its band. Any band still running 120 minutes into the search is stopped, and so is any relaxation at 180 minutes.", "Fixed settings of DFT's correction of a hop: it takes up to 10 quasi-Newton steps, which start from the potential's force constants and move no atom over 0.2 Å. They end once the next is predicted to change the energy by under 0.02 eV, or 0.06 after the last that is allowed, and that change is added. A saddle whose first forces reach 0.15 eV/Å (rms) is also tested by a step off it, if any step is left.", "The values leave out spin–orbit coupling.", "The remaining notes are on the crystal's structure and ground state.", "r²SCAN+rVV10 puts Cu's and Ag's filled d levels too high, so such a compound's gap is typically 0.6 to 1.1 eV too narrow, and can close."], "caution": "Some of these results are doubtful; see the notes after them.", "structure": {"cell": {"a": 6.22, "c": 12.295}, "sites": [["Cu", "4d", 0, 0.5, 0.25], ["Hg", "2a", 0, 0, 0], ["Sn", "2b", 0, 0, 0.5], ["Te", "8i", 0.2476, 0.2476, 0.3574]], "relaxed_in": "r²SCAN+rVV10", "starting_structure": "a calculated one from the Materials Project"}, "values": {"barrier_eV": 0.24, "path_crosses_the_crystal": "in all three directions", "hops_calculated_in_DFT": [{"between": "form A and form C", "length_Å": 1.78, "direction": "along ⟨110⟩", "saddle_above_the_lowest_form_eV": 0.17}, {"between": "form B and form D", "length_Å": 0.91, "saddle_above_the_lowest_form_eV": 0.18}, {"between": "form A and form C", "length_Å": 2.56, "direction": "along ⟨201⟩", "saddle_above_the_lowest_form_eV": 0.24}, {"between": "form B and form C", "length_Å": 2.32, "saddle_above_the_lowest_form_eV": 0.24}, {"between": "form A and form B", "length_Å": 2.19, "saddle_above_the_lowest_form_eV": 0.24}, {"between": "form A and form A", "atoms_move_by_Å": [2.55, 2.55], "saddle_above_the_lowest_form_eV": 0.44}], "energy_above_the_lowest_form_eV": {"form A": 0.0, "form B": 0.08, "form C": 0.1, "form D": 0.18}, "neighbours_of_the_moving_atom": {"at_the_limiting_saddle": "4 Te at 2.59 to 2.77 Å and 1 Sn at 3.14 Å", "nearest_other_atom_there": "Cu at 2.67 Å", "nearest_Te_there_had_they_not_moved": "2.36 to 2.75 Å"}, "by_the_learned_potential_alone": {"barrier_without_size_correction_eV": 0.22, "energies_along_the_limiting_hop_without_size_correction_eV": [0.0, 0.08, 0.22, 0.27, 0.23, 0.14, 0.08], "limiting_hop_bows_by_Å": 0.7}}, "ground_state": {"method": "r²SCAN+rVV10", "program": "dft", "energy_above_hull_meV_per_atom": 2, "magnetic_order": "none"}, "notes_on_the_results": {"notes": ["The supercell has 64 atoms and repeats every 12.4 Å, with the crystal's lattice held. The interstitial is neutral, since the crystal comes out as a metal. If the real one has a gap, its interstitial may be charged, and have another barrier.", "The potential's own figures, the hops' lengths and the neighbours at the saddle come from structures that the learned potential PET-MAD relaxed and DFT didn't. The potential was trained on r²SCAN.", "As the potential relaxes it in this supercell, without DFT, the interstitial can rest in several forms. Form A is at (0.15, 0.15, 0.18), with 3 Te at 2.61 to 2.65 Å, 1 Hg at 2.67 Å and 2 Cu at 2.50 Å. Form B, which is 0.02 eV higher, is at (0.08, 0.38, 0.05), with 3 Te at 2.62 to 2.72 Å, 1 Hg at 2.75 Å and 1 Cu at 2.54 Å. Form C, which is 0.08 eV higher, is at (0.35, 0.35, 0.18), with 3 Te at 2.60 to 2.63 Å, 1 Sn at 2.75 Å and 2 Cu at 2.47 Å. Form D, which is 0.10 eV higher, is at (0.00, 0.50, 0.00), with 4 Te at 2.75 to 2.92 Å, 2 Sn at 3.17 to 3.30 Å and 2 Cu at 2.75 to 2.99 Å.", "For the lowest interstitial, the limiting saddle, the other forms and the other saddles, DFT's energy is that of a structure which the potential relaxed and DFT didn't, since DFT's forces on it were already small.", "The barrier isn't corrected for the strain between the defect and its periodic copies, which is often worth 0.1 eV. The potential's correction, from a cell of 320 atoms (23.2 Å), wasn't applied, since its energies shift there against each other by up to 0.18 eV, which is more than strain would explain, so the cell's size may matter more than usual.", "On the potential's interstitial and saddle, r²SCAN+rVV10 found forces of 0.05 eV/Å (rms), for which the change from relaxing, under 0.02 eV, was only estimated.", "Of 20 candidate hops, the potential has a finished band for 17. With no correction for the cell's size, it has the limiting hop's top at 0.27 eV. The lowest hops that this calculation left to the potential are one from form C to form C, of 2.66 Å along ⟨110⟩, with its top at 0.27 eV; one from form A to form C, in which 2 atoms move together, by 2.55 and 2.52 Å, at 0.37 eV; one from form A to form B, in which 2 atoms move together, by 2.63 and 2.55 Å, at 0.38 eV.", "Joining hops into one network in all three directions takes 0.24 eV, by a calculation that rests partly on structures which only the potential relaxed.", "To the potential this lattice is squeezed, with a mean pressure of 1.1 GPa, which can shift its own values.", "In the supercell the potential has 0.16 eV for the saddle that limits its own easiest path, and on the same structures, with no atom moved, a second potential, PET-OMat, has 0.13 eV."]}, "run_times": {"this_property": ["The learned potential PET-MAD, relaxations and nudged elastic bands for an interstitial's hops, then single points of the smaller cell in PET-OMat (65 atoms, at least 17 paths, minima and saddles relaxed again with 321 atoms): 13 min on 16 vCPUs (AMD EPYC).", "The learned potential PET-MAD, finite-difference Hessian to precondition DFT's steps, 10 runs (65 atoms): 49 to 80 s each on 4 vCPUs (AMD EPYC), summing to 11 min.", "r²SCAN+rVV10 single point, 10 runs (65 atoms, 32 k-points): 2.1 to 8.5 min each on 16 vCPUs, summing to 35 min.", "Together these used 13 vCPU-hours."]}}